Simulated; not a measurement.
{"formula": "AgCuS", "space_group": "Pnma", "property": "point defect", "of": {"defect": "S vacancy"}, "method": {"name": "r²SCAN supercell at one k-point, searched from several starting structures in PBEsol, corrected for its size, and set against HSE06's band edges", "program": "VASP 6.6.1, with our DFT code for the band edges and the permittivity, and pydefect 0.10.1 for the correction", "known_error": "Seven anion vacancies' levels were 0.6 eV from measured ones on average; formation energies were 0.5 eV off for Schottky and Frenkel pairs, nearly all in halides, and a like calculation of neutral oxygen vacancies was 0.8 eV off."}, "notes": ["Charges from +2 to −4 were calculated, in a supercell of 48 atoms whose images lie 10.3 Å apart. There, at one mean-value k-point, away from Γ, VASP relaxed 17 defect structures with PBEsol, and then, with r²SCAN, the best at each charge that the defect held. A relaxation stops, often at its first step in the second functional, once it is predicted to gain under 4 meV more in the first or 8 meV in the second, and that gain is counted. One that runs out of steps may have up to 50 meV left. The size correction (after Kumagai and Oba) uses a static permittivity of 12 to 22 by axis.", "The remaining notes are on the crystal's structure and ground state.", "A measured crystal that otherwise matches it is reported with a distortion to a lower symmetry, which the calculated one lacks.", "r²SCAN puts Cu's and Ag's filled d levels too high, so such a compound's gap is typically 0.6 to 1.1 eV too narrow, and can close."], "caution": "Some of these results are doubtful; see the notes after them.", "structure": {"cell": {"a": 8.156, "b": 3.98, "c": 6.577}, "sites": [["Ag", "4c", 0.0127, 0.25, 0.1787], ["Cu", "4c", 0.24, 0.25, 0.8015], ["S", "4c", 0.2268, 0.25, 0.4519]], "relaxed_in": "r²SCAN", "starting_structure": "a measured one from the Crystallography Open Database"}, "values": {"stable_charges": null, "transition_levels": null, "formation_energy_with_fermi_level_at_valence_band_top_eV": null, "formation_energy_with_fermi_level_in_mid_gap_eV": null}, "ground_state": {"method": "r²SCAN", "program": "our DFT code", "energy_above_hull_meV_per_atom": 17, "magnetic_order": "none"}, "notes_on_the_results": {"notes": ["The band edges are HSE06's, by our DFT code, 1.2 eV apart. Aligned by the mean electrostatic potential, HSE06's valence-band top lies 0.68 eV below r²SCAN's, and its conduction-band bottom 0.12 eV below r²SCAN's, whose gap is 0.66 eV with the supercell's settings. Unless it is said below, a deep level stays put while those edges move, so its depth changes by that edge's shift.", "The defect's levels aren't settled, since at a charge of −4 the whole cell rearranged. Started from the same rearrangement, the perfect supercell gains nothing that matters in PBEsol, so the rearrangement is the defect's own, and reaches too far for this cell.", "The study goes on without counting those runs of the defect, so none of the numbers below is settled. That leaves no calculated state at a charge of −4, though one there may be stable. It may lie far lower, so any formation energy below may be far too high, and any charge beyond those that were calculated is a guess. As the Fermi level rises through the gap, the defect's charge goes from 0 to −2. (0/−2) lies 1.00 eV above the valence-band top and 0.23 eV below the conduction-band bottom. It takes more than one electron at once (negative U), and there the charge −1 lies 0.12 eV higher.", "At a charge of 0, one Ag atom nearby moves 2.3 Å, into the empty site, and then has 3 Cu at 2.69 to 2.76 Å and 5 Ag at 2.85 to 3.07 Å. At a charge of −2, one Cu atom nearby moves 1.5 Å towards the site, and then has 2 Cu at 2.43 Å and 6 Ag at 2.58 to 2.63 Å.", "Formation energy, not settled: 1.44 eV with the Fermi level in mid-gap (1.44 eV at the valence-band top and 0.99 eV at the conduction-band bottom), under the conditions of growth that favour the defect most, with a chemical potential, counted from the element at 0 K, of −0.42 eV for S, in equilibrium with solid Cu₃S₂ (structure by analogy) and solid CuS from our own calculations. Under the conditions that favour it least, it costs 0.05 eV more. These energies put the crystal 17 meV per atom above its competing phases of other formulas, which is within the functional's error, so it is taken as level with them, which narrows the chemical potentials' range or fixes them.", "At a charge of −2 the defect can capture a hole from the valence-band top, which frees 0.87 eV. Its luminescence isn't settled, since its levels aren't, so these numbers are only for information. The atoms then rearrange, by 30.7 amu^½ Å in mass-weighted distance, and give 0.01 eV to phonons, so the emission peaks at 0.86 eV. An atom moves by 1.5 Å or more, so that distance is too long if a like site lies nearer. They relax too little within the cell for the phonons' energy to be told from noise, but by a classical estimate the band is 0.05 eV wide at half its height at 300 K. The two states' parabolas cross 18.7 eV up, which is the classical barrier to capture without light. Any error in HSE06's gap passes into these energies. This capture is at the level (−1/−2), 0.87 eV above the valence-band top and 0.35 eV below the conduction-band bottom. That isn't among the levels above, since the state at a charge of −1 misses being stable by 0.12 eV where it comes nearest. In that state, with one unpaired electron and 46% of the atoms' spin on four Ag, two Cu and one S, one Ag atom nearby moves 2.3 Å, into the empty site, and then has 3 Cu at 2.69 to 2.74 Å and 5 Ag at 2.86 to 2.92 Å.", "At a charge of −2 and −4 at least one starting structure didn't settle, or rearranged the whole cell, and is left out. That near the conduction-band bottom, and at so high a charge, (0/−2) may not lie in the gap at all, given the error of the correction for the cell's size.", "These further numbers aren't settled. A state at a charge of −4 isn't counted, since the whole cell rearranged. If it is counted, then by r²SCAN's own states, at 0, −1, −2, −3 and −4, the uncounted state at a charge of −4 misses being stable by 0.99 eV. A carrier in a wide orbital is counted from its band edge there, and moves with it from r²SCAN to HSE06. The energy of so spread an electron depends on the cell. At its one k-point, the perfect crystal's lowest empty level lies 0.29 eV above the conduction-band bottom.", "At a charge of 0 it has in effect become Ag on S's site beside a vacancy of Ag. No barrier to that change was calculated, so a plain vacancy may persist, with other levels. Only the nearest neighbours are listed, so longer bonds may be left out.", "The remaining notes are on the crystal's structure and ground state.", "The crystal's relaxation began in space group Pmc2_1 with 12 atoms in the primitive cell, and ended within 0.03 Å of the higher symmetry of space group Pnma."]}, "run_times": {"this_property": ["Our DFT code, r²SCAN single point (12 atoms, 54 k-points): 10 s on 4 vCPUs (AMD EPYC).", "Our DFT code, HSE06 single point with band energies (12 atoms, 72 k-points, bands at 2 k-points): 2.3 min on 16 vCPUs (AMD EPYC).", "Our DFT code, r²SCAN single point with band energies (12 atoms, 108 k-points, bands at 4 k-points): 13 s on 4 vCPUs (AMD EPYC).", "Our DFT code, r²SCAN DFPT Γ-point phonons, permittivity and Born charges with their ground state (12 atoms, 200 k-points, further k-points of its own for the field's response): 2.1 min on 16 vCPUs (AMD EPYC).", "pydefect, finite-size charge corrections, 20 runs: 2 to 4 s each on 4 vCPUs (AMD EPYC), summing to 50 s.", "Its runs, timed or not, include those on the perfect crystal, and any on an element, but not those behind its hull of competing phases."]}}